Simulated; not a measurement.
{"formula": "Sb2S3", "space_group": "Pnma", "property": "an insulator's quasiparticle gap, as photoemission measures it", "method": {"name": "G₀W₀, starting from the crystal as relaxed in r²SCAN+rVV10", "program": "dft", "settings": {"start": "HSE06"}, "as_run": ["G₀W₀ from HSE06, by the DFT code, on the structure that r²SCAN+rVV10 relaxed in the DFT code, with the screening's full dependence on frequency and without spin–orbit coupling or phonons."], "by_quantity": ["band gap, least direct gap: G₀W₀ from HSE06"], "in_general": "One step of many-body perturbation theory corrects a starting functional's band edges for screened exchange and correlation. Excitons, phonons and spin–orbit coupling, which usually lower absorption edges, are left out. Started from r²SCAN it averaged 0.1 eV above 24 simple solids' measured gaps, and started from HSE06 0.3, scattering by 0.2. From r²SCAN, shallow filled d levels left gaps too narrow, by 1.4 eV in CuCl and 0.5 in ZnO, probably partly because our basis is incomplete. The DFT code calculates the quasiparticle levels. Our own scripts extrapolate them in plane waves and k-points, interpolate the corrections onto the crystal's denser bands, and for heavy atoms may estimate spin–orbit coupling from its effect in r²SCAN."}, "notes": ["G₀W₀ from HSE06, by the DFT code, on the structure that r²SCAN+rVV10 relaxed in the DFT code, with the screening's full dependence on frequency and without spin–orbit coupling or phonons."], "caution": "Some of these results are doubtful; see the notes after them.", "structure": {"cell": {"a": 11.479, "b": 3.842, "c": 11.214}, "sites": [["Sb", "4c", 0.0289, 0.25, 0.1732], ["Sb", "4c", 0.3526, 0.25, 0.965], ["S", "4c", 0.0496, 0.25, 0.6223], ["S", "4c", 0.2046, 0.25, 0.3091], ["S", "4c", 0.376, 0.25, 0.5608]], "relaxed_in": "r²SCAN+rVV10", "starting_structure": "a measured one from the Crystallography Open Database"}, "values": {"band_gap_by_G₀W₀_from_HSE06_in_eV": 2.05, "least_direct_gap_by_G₀W₀_from_HSE06_in_eV": 2.18, "excess_of_the_least_direct_gap_over_the_band_gap_by_G₀W₀_from_HSE06_in_eV": 0.13}, "notes_on_the_results": {"notes": ["Band gap by G₀W₀: 2.05 eV, indirect, from Γ to the zone-boundary point k = (0, 0, 0.5). At their nearest, the two edges' k-points lie 0.28 Å⁻¹ apart. The least direct gap is 2.18 eV, at Γ. Here k is in the reciprocal axes of the conventional cell.", "In HSE06, G₀W₀'s two edge states lie 1.82 eV apart. With bare exact exchange in place of HSE06's exchange and correlation they would lie 6.2 eV apart, so screening takes back 4.1 eV. The quasiparticles' weights Z are 0.78 at the top and 0.80 at the bottom.", "Convergence: 12 k-points, with the screening and the empty bands cut off at 100 eV, give an unconverged 1.89 eV. Extrapolating the mesh, from 4 and 12 points, changes that by +0.01 eV. Extrapolating the basis, by runs with harder PAW files and cutoffs of up to 260 eV on a coarser mesh, from r²SCAN, and by a remainder that is fitted to higher cutoffs in small cells, changes it by +0.15 eV. An edge lies between the mesh's points, where the correction is interpolated. The numerical error is about ±0.07 eV, mostly from the basis.", "Spin–orbit coupling narrows r²SCAN's gap by 0.06 eV."], "on_the_method": {"caveats": ["An edge lies between the mesh's points, where the correction is interpolated. The numerical error is about ±0.07 eV, mostly from the basis."], "uncertainty_of_the_calculation": {"band gap": "0.07 eV"}}}, "run_times": {"this_calculation": ["G₀W₀@HSE06 quasiparticle energies with their ground state, 2 runs (20 atoms, 1,219 bands, 100 eV screening cutoff): 15 min (4 k-points) and 2.2 h (12 k-points) on 16 vCPUs (AMD EPYC).", "G₀W₀@r²SCAN quasiparticle energies with their ground state, 2 runs (20 atoms, 2 k-points): 2.9 min (1,219 bands, 100 eV screening cutoff) and 19 min (1,328 bands, 105 eV screening cutoff) on 4 vCPUs (Intel Xeon).", "G₀W₀@r²SCAN quasiparticle energies with their ground state (20 atoms, 2 k-points, 2,500 bands, 165 eV screening cutoff): 6.3 min on 16 vCPUs (Intel Xeon).", "G₀W₀@r²SCAN quasiparticle energies with their ground state (20 atoms, 2 k-points, 4,828 bands, 260 eV screening cutoff): 16 min on 60 vCPUs (AMD EPYC).", "r²SCAN+rVV10 single point with band energies (20 atoms, 20 k-points, bands at 4 k-points): 17 s on 4 vCPUs (Intel Xeon).", "r²SCAN single point, 2 runs (20 atoms): 14 s (20 k-points) and 20 s (90 k-points) on 4 vCPUs.", "r²SCAN single point with band energies (20 atoms, 20 k-points, bands at 59 k-points): 15 s on 16 vCPUs (Intel Xeon).", "r²SCAN single point with band energies, 5 runs (20 atoms, 20 k-points): from 10 s (bands at 2 k-points) to 27 s (bands at 16 k-points) on 4 vCPUs (Intel Xeon), summing to 99 s.", "r²SCAN+SOC single point with band energies (20 atoms, 20 k-points, with a search for the band edges over many further k-points): 31 min on 16 vCPUs (Intel Xeon).", "Together these used 67 vCPU-hours."]}}